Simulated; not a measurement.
{"formula": "Li3LuAs2", "space_group": "P-3m1", "property": "spin–orbit splittings at the band edges", "method": {"name": "r²SCAN with spin–orbit coupling", "program": "dft", "known_error": "In our tests on 11 semiconductors with no atom heavier than tellurium, r²SCAN's split-off energies were typically 5% under the measured ones (in Carrier and Wei, arXiv:cond-mat/0403409), while its gaps are usually too narrow, and its spin splittings have had only one test against measurement (Sakano et al., arXiv:1205.3005)."}, "notes": ["The bands, and so the gap, were made self-consistent with spin–orbit coupling, with no atom moved.", "The crystal has an inversion, which with time reversal keeps every level twofold, so no band's spins are split."], "caution": "Some of these results are doubtful; see the notes after them.", "structure": {"cell": {"a": 4.176, "c": 6.671}, "sites": [["Li", "1a", 0, 0, 0], ["Li", "2d", "1/3", "2/3", 0.1497], ["Lu", "1b", 0, 0, 0.5], ["As", "2d", "1/3", "2/3", 0.7464]], "relaxed_in": "r²SCAN", "starting_structure": "a calculated one, made by putting other elements into a structure from the Materials Project or the Crystallography Open Database and relaxing it with the learned potential PET-OMat"}, "values": {"r²SCAN_gap_without_the_coupling_eV": 0.47, "r²SCAN_gap_with_the_coupling_eV": 0.42, "valence_top_at": "Γ", "conduction_bottom_at": "L", "valence_spin_splitting_meV": 0, "valence_spin_splitting_coefficient_α_eV_Å": 0, "conduction_spin_splitting_meV": 0, "conduction_spin_splitting_coefficient_α_eV_Å": 0}, "ground_state": {"method": "r²SCAN", "program": "dft", "energy_above_hull_meV_per_atom": 4, "magnetic_order": "none"}, "notes_on_the_results": {"notes": ["Without the coupling, the valence edge at Γ has three levels within 351 meV. With it, the second pair of levels there lies 283 meV lower than the first, and the third 566 meV lower. The closest fit to one threefold level has a split-off energy of 345 meV. That doesn't count as a value, since levels so far apart may be unrelated, and fit by chance.", "Without the coupling, the conduction edge isn't a threefold level that lies clear of the other bands, so it gets no split-off energy.", "The remaining notes are on the crystal's structure and ground state.", "In r²SCAN, a gap as narrow as this crystal's is often half the real one, or less."]}, "run_times": {"this_property": ["r²SCAN+SOC single point with band energies (6 atoms, 196 k-points, with a search for the band edges over many further k-points): 4 s on 16 vCPUs (AMD EPYC)."]}}